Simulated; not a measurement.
{"formula": "Mn2Pd3", "space_group": "I4/mmm", "property": "altermagnetism and spin splitting", "method": {"name": "r²SCAN", "program": "dft", "known_error": "Its classing of a given order agreed with a second analysis for all 137 antiferromagnets in our tests, so it is as sure as the calculated order and structure."}, "notes": ["In the calculated order, spins are opposed in all of the Mn–Mn pairs at 2.85 Å and in none at 3.65 Å. The real crystal's pattern can be another.", "The remaining notes are on the crystal's structure and ground state.", "r²SCAN can give a metal moments that are too large, or that the real one lacks, and can choose the wrong order.", "r²SCAN's large moments on Mn made several metals' volumes over 5% too large in our tests."], "values": {"is_altermagnet": false, "largest_spin_moment_within_a_sphere_μB": 4.08}, "measured": ["Measured on Mn0.80Pd1.20 (alloy, CuAuI type, P4/mmm): ordered moment 4.2 μB (for Mn, 298 K, neutron diffraction).", "Measured on Mn2Pd3 (phase not stated): ordered moment 4.3 μB (for Mn, neutron diffraction)."], "structure": {"cell": {"a": 2.85, "c": 18.179}, "sites": [["Mn", "4e", 0, 0, 0.3997], ["Pd", "2a", 0, 0, 0], ["Pd", "4e", 0, 0, 0.1953]], "relaxed_in": "r²SCAN", "starting_structure": "a calculated one from the Alexandria database"}, "ground_state": {"method": "r²SCAN", "program": "dft", "energy_above_hull_meV_per_atom": 18, "magnetic_order": "antiferromagnetic"}, "notes_on_the_results": {"notes": ["It isn't an altermagnet, since a translation takes one spin's atoms to the other's, which makes the two spins' bands the same at every k-point. None of the orders that were searched is one."]}}